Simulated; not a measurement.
{"formula": "CsLaCdBr6", "space_group": "P-31c", "property": "relaxed structure and formation energy", "method": {"name": "r²SCAN+rVV10", "program": "dft"}, "notes": ["A learned potential took the relaxation's first steps, and DFT finished it. No distortion of lower symmetry was looked for, except any that an order of spins or orbitals brings, so the crystal may be unstable against one.", "The hull is built from a list of measured and predicted phases of these elements, in the same method. Most of those were relaxed by a learned potential and then loosely by DFT, which in a few left the potential's cell as it was.", "Our list of phases has no other structure of this formula, so none was compared.", "The gap of a halide in r²SCAN+rVV10 is typically 25 to 35% too narrow, by our tests."], "structure": {"cell": {"a": 7.43, "c": 15.386}, "sites": [["Cs", "2b", 0, 0, 0], ["La", "2c", "1/3", "2/3", 0.25], ["Cd", "2d", "2/3", "1/3", 0.25], ["Br", "12i", 0.0164, 0.3865, 0.6414]], "relaxed_in": "r²SCAN+rVV10", "before_relaxation": {"source": "a calculated one from the Alexandria database", "space_group": "P-31c", "cell": {"a": 7.536, "c": 16.058}, "sites": [["Cs", "2b", 0, 0, 0], ["La", "2c", "1/3", "2/3", 0.25], ["Cd", "2d", "2/3", "1/3", 0.25], ["Br", "12i", 0.0133, 0.3862, 0.6452]]}}, "values": {"formation_energy_eV_per_atom": -1.77, "energy_above_hull_meV_per_atom": 84, "cohesive_energy_eV_per_atom": 3.46, "band_gap_eV": 3.99, "gap_is_direct": true, "least_direct_gap_eV": 3.99, "density_g_per_cm3": 3.9, "volume_Å3_per_atom": 40.86, "magnetic_order": "none", "dimensions_of_bonding": 3, "is_polar": false, "nearest_neighbours_Å": {"Cd–Br": 2.79, "La–Br": 2.95, "Cs–Br": 3.56}, "neighbours": {"Cs": "6 Br at 3.56 Å [CsBr₆ octahedron, angles 86 to 94°]", "La": "6 Br at 2.95 Å [LaBr₆ octahedron, angles 80 to 99°]", "Cd": "6 Br at 2.79 Å [CdBr₆ octahedron, angles 86 to 99°]", "Br": "1 Cd at 2.79 Å, 1 La at 2.95 Å and 1 Cs at 3.56 Å"}, "lowest_mixture_of_other_formulas": [{"formula": "CsCdBr3", "space_group": "P6_3/mmc", "share_of_atoms": 0.556, "formation_energy_eV_per_atom": -1.498, "structure_is_from": "the Materials Project"}, {"formula": "LaBr3", "space_group": "P6_3/m", "share_of_atoms": 0.444, "formation_energy_eV_per_atom": -2.301, "structure_is_from": "the Materials Project"}], "energy_above_that_mixture_meV_per_atom": 84}, "notes_on_the_results": {"notes": ["Through its 6 Br, La shares edges with 3 Cd. Through its 6 Br, Cd shares edges with 3 La. That count leaves out Cs.", "The formation energy is relative to bcc Cs, double hcp La, hcp Cd and solid Br₂.", "No moments survive from a start with parallel spins.", "The band gap is direct, at Γ."], "on_the_method": {"known_error": "On compounds with a large volume per atom in our tests, it missed measured formation enthalpies by 0.06 eV per atom and volumes by 1.7% on average. Its competing phases and elements may have used any of our builds. Put on one zero, their energies agreed within 0.13 meV per atom in nine of ten, but about one magnetic run in fifty ended in another state."}}, "run_times": {"relaxation_and_ground_state": ["The learned potential PET-MAD, first guess at the structure, which DFT may not use (18 atoms): 9 s on 4 vCPUs (Intel Xeon).", "r²SCAN+rVV10 single point (18 atoms, 18 k-points, spin-polarised): 30 s on 4 vCPUs (Intel Xeon).", "r²SCAN+rVV10 relaxation, 2 runs (18 atoms): 13 s (75 k-points, 2 steps) and 16 s (18 k-points, 8 steps) on 16 vCPUs (Intel Xeon).", "r²SCAN+rVV10 single point with band energies (18 atoms, 18 k-points, bands at 30 k-points): 16 s on 16 vCPUs (Intel Xeon).", "r²SCAN+rVV10 single point with band energies (18 atoms, 18 k-points, bands at 7 k-points): 17 s on 4 vCPUs (Intel Xeon).", "Together these used 16 vCPU-minutes."]}}